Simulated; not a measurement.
{"formula": "NaLiGeBr4", "space_group": "Imma", "property": "refractive index and optical absorption", "method": {"name": "r²SCAN+rVV10 by independent particles, moved to HSE06's gap, without excitons, local fields, phonons or spin–orbit coupling", "program": "dft", "known_error": "In our tests on 54 crystals with direct gaps over 1.2 eV, it missed the refractive index measured below the gap by 3% on average, while Abbe numbers were about a quarter too high, and absorption near the edge was often only half the measured."}, "notes": ["The onsets share the error of HSE06's gap. In our tests on 31 oxides and halides of Zn, Cd, Ga, In, Ge, Sn or Sb, HSE06's gap was nearly always narrower than the measured one, by 0.55 eV on average.", "Coordinates of k are in the reciprocal axes of the conventional cell.", "The remaining notes are on the crystal's structure and ground state.", "The gap of a halide in r²SCAN+rVV10 is typically 25 to 35% too narrow, by our tests."], "structure": {"cell": {"a": 8.086, "b": 8.17, "c": 11.615}, "sites": [["Na", "4c", 0.25, 0.25, 0.25], ["Li", "4e", 0, 0.25, 0.6401], ["Ge", "4a", 0, 0, 0], ["Br", "8h", 0, 0.002, 0.2398], ["Br", "8i", 0.2442, 0.25, 0.9981]], "relaxed_in": "r²SCAN+rVV10", "starting_structure": "a calculated one from the Alexandria database"}, "values": {"refractive_index_at_long_wavelengths": 2.02, "electronic_permittivity": 4.09, "refractive_index_at_589_nm": 2.11, "refractive_index_at_589_nm_by_polarisation": {"along a": 2.08, "along b": 2.13, "along c": 2.12}, "birefringence_at_long_wavelengths": 0.038, "birefringence_at_589_nm": 0.047, "abbe_number": 16, "onset_of_direct_absorption_at_1_per_μm_eV": 3.78, "onset_above_band_gap_eV": 0.36, "onset_of_direct_absorption_at_10_per_μm_eV": 4.14, "direct_absorption_at_589_nm_per_μm": 0, "efficiency_of_an_ideal_solar_cell_0.5_μm_thick_by_direct_absorption_percent": 0.3}, "ground_state": {"method": "r²SCAN+rVV10", "program": "dft", "energy_above_hull_meV_per_atom": 28, "magnetic_order": "none"}, "notes_on_the_results": {"notes": ["Every transition is moved up by 0.56 eV, which makes the least direct gap 3.78 eV, as in HSE06. The band gap in HSE06 is 3.42 eV, and without phonons nothing is absorbed between the two.", "The transition across r²SCAN+rVV10's least direct gap, at the zone-boundary point k = (0.5, 0, 0.5), is allowed: its Kane energy 2|p|²/m is 1.20 eV, as a mean over polarisations (2.4 along a, 0.00 along b and 1.2 along c).", "Some polarisation reaches 1 per μm at 3.78 eV, and at 4.04 eV all of them do, a spread of 0.26 eV. By axis, it is first reached at 3.78 eV along a, 4.04 eV along b and 3.79 eV along c.", "Up to 11 eV, the mean ε₂, smoothed by 0.1 eV, has peaks of 6.9 at 5.3 eV and 6.3 at 6.0 eV."]}, "run_times": {"this_property": ["HSE06 single point with band energies (14 atoms, 3×3×3 k-mesh, bands at 8 k-points): 33 s on 16 vCPUs (Intel Xeon).", "r²SCAN+rVV10 single point with independent-particle optics (14 atoms, 48 k-points, 123 bands, k·p interpolation between the k-points): 48 s on 4 vCPUs (AMD EPYC).", "r²SCAN+rVV10 single point with independent-particle optics (14 atoms, 48 k-points, 1 k-point for the optics, 30 empty bands): 37 s on 4 vCPUs (Intel Xeon).", "Together these used 14 vCPU-minutes."]}}